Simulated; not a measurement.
{"formula": "Li2In2Te3Se", "space_group": "C2", "property": "orbital make-up of the electronic states", "method": {"name": "r²SCAN+rVV10, with Löwdin's projections of the states", "program": "our DFT code", "known_error": "In our tests on 61 crystals, our DFT code and VASP agreed within 0.05 eV on a centre and 1 point on a share nine times in ten, but another choice of orbitals often changes a share by 10 to 60% of itself, and typically moves a centre by 0.1 eV, or by 0.3 for an early metal's d and 0.7 for a metal's p."}, "notes": ["Our DFT code projects the states on free atoms' orbitals, made orthogonal by Löwdin's method, and our own script averages over energy, so counts and shares are approximate.", "A shell's centre is the mean energy of the middle 80% of its filled states, over all its element's atoms, and its marks are the means around their 10% and 90% points. Its count includes its share of the bonds, so a formally empty shell has one too.", "Energies are from the valence-band top, and states are counted down to −17 eV. A shell may have gaps between its marks, so its centre is a mean and needn't be a level. Weight in a distant band can pull a mark far out, and the centre too.", "The shares of the highest filled and the lowest empty state are means over any states that are degenerate with them. Those within 0.3 eV can differ, since a flatter band nearby can outweigh that state.", "The rest of the states lies in shells that aren't named, such as most elements' outer s, or in no orbital, as between the atoms. Most metals' empty p shells aren't projected on, so their neighbours' counts and shares take in part of that weight.", "These states are calculated without spin–orbit coupling, which would split In 5p, Se 4p and Te 5p.", "The remaining notes are on the crystal's structure and ground state.", "The gap in r²SCAN+rVV10 is typically 20 to 30% too narrow, by our tests.", "With spin–orbit coupling a gap in r²SCAN+rVV10 is usually too narrow, so it needn't be nearer the real one than the gap without."], "values": {"filled_shells": {"In 5s": {"electrons_per_atom": 1.1, "centre_eV": -5.65, "lower_mark_eV": -11.0, "upper_mark_eV": -4.0}, "In 5p": {"electrons_per_atom": 1.7, "centre_eV": null, "lower_mark_eV": null, "upper_mark_eV": -1.3}, "Te 5s": {"electrons_per_atom": 1.7, "centre_eV": -10.32, "lower_mark_eV": -10.8, "upper_mark_eV": -7.9}, "Te 5p": {"electrons_per_atom": 4.6, "centre_eV": -1.62, "lower_mark_eV": -3.9, "upper_mark_eV": -0.5}, "Se 4p": {"electrons_per_atom": 4.8, "centre_eV": -2.11, "lower_mark_eV": -4.3, "upper_mark_eV": -0.9}}, "shares_within_0.3_eV_of_the_valence_band_top_percent": {"Te 5p": 83, "Se 4p": 12, "In 5p": 2, "the rest": 2}, "shares_within_0.3_eV_of_the_conduction_band_bottom_percent": {"In 5s": 32, "Te 5p": 28, "Te 5s": 10, "Se 4p": 8, "In 5p": 4, "the rest": 19}, "shares_of_the_highest_filled_state_percent": {"Te 5p": 83, "Se 4p": 13, "In 5p": 1, "the rest": 2}, "shares_of_the_lowest_empty_state_percent": {"In 5s": 29, "Te 5p": 21, "Te 5s": 15, "Se 4p": 6, "In 5p": 1, "the rest": 27}}, "structure": {"cell": {"a": 13.754, "b": 6.384, "c": 6.272, "beta": 116.35}, "sites": [["Li", "4c", 0.1142, 0, 0.8449], ["In", "4c", 0.1236, 0.5269, 0.3813], ["Te", "2a", 0, 0.2643, 0], ["Te", "4c", 0.2495, 0.2708, 0.7659], ["Se", "2b", 0, 0.764, 0.5]], "relaxed_in": "r²SCAN+rVV10", "starting_structure": "a calculated one from the Open Quantum Materials Database"}, "ground_state": {"method": "r²SCAN+rVV10", "program": "our DFT code", "energy_above_hull_meV_per_atom": 5, "magnetic_order": "none"}, "notes_on_the_results": {"notes": ["Part of In 5p lies far down, among the s bands, which pull its lower mark down to −10.9 eV, and can pull its centre too, which comes out at −4.10 eV, so neither is given as a value."]}, "run_times": {"this_property": ["Our DFT code, r²SCAN+rVV10 single point with density of states (8 atoms, 5×5×5 k-mesh, 10×10×10 k-mesh for the density of states): 38 s on 16 vCPUs (AMD EPYC)."]}}